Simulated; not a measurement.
{"formula": "C14H18CuN4O14", "space_group": "P-1", "property": "orbital make-up of the electronic states", "method": {"name": "r²SCAN+rVV10, with Löwdin's projections of the states", "program": "our DFT code", "known_error": "In our tests on 61 crystals, our DFT code and VASP agreed within 0.05 eV on a centre and 1 point on a share nine times in ten, but another choice of orbitals often changes a share by 10 to 60% of itself, and typically moves a centre by 0.1 eV, or by 0.3 for an early metal's d and 0.7 for a metal's p."}, "notes": ["Our DFT code projects the states on free atoms' orbitals, made orthogonal by Löwdin's method, and our own script averages over energy, so counts and shares are approximate.", "A shell's centre is the mean energy of the middle 80% of its filled states, over all its element's atoms, and its marks are the means around their 10% and 90% points. Its count includes its share of the bonds, so a formally empty shell has one too.", "Energies are from the valence-band top, and states are counted down to −12 eV. A shell may have gaps between its marks, so its centre is a mean and needn't be a level. Weight in a distant band can pull a mark far out, and the centre too.", "The shares of the highest filled and the lowest empty state are means over any states that are degenerate with them. Those within 0.3 eV can differ, since a flatter band nearby can outweigh that state.", "The rest of the states lies in shells that aren't named, such as most elements' outer s, or in no orbital, as between the atoms. Most metals' empty p shells aren't projected on, so their neighbours' counts and shares take in part of that weight.", "The remaining notes are on the crystal's structure and ground state.", "Without a U, the gap in r²SCAN+rVV10 of a compound with moments on an open d shell can be several times too narrow.", "r²SCAN+rVV10 can choose the wrong magnetic order, or give one to a crystal that really has none."], "caution": "Some of these results are doubtful; see the notes after them.", "structure": {"cell": {"a": 7.394, "b": 6.662, "c": 9.963, "alpha": 87.7, "beta": 76.82, "gamma": 78.16}, "sites": [["N", "2i", 0.1274, 0.0202, 0.804], ["N", "2i", 0.3713, 0.3341, 0.2216], ["H", "2i", 0.0752, 0.4662, 0.8854], ["H", "2i", 0.0675, 0.7624, 0.7286], ["H", "2i", 0.2302, 0.2073, 0.0696], ["H", "2i", 0.1661, 0.5454, 0.4032], ["H", "2i", 0.315, 0.3779, 0.8916], ["H", "2i", 0.262, 0.7708, 0.1524], ["H", "2i", 0.3498, 0.3718, 0.6254], ["H", "2i", 0.3545, 0.1402, 0.4313], ["H", "2i", 0.3623, 0.7584, -0.0034], ["Cu", "1a", 0, 0, 0], ["C", "2i", 0.1821, 0.3287, 0.8941], ["C", "2i", 0.1321, 0.8946, 0.7012], ["C", "2i", 0.2026, 0.1888, 0.7761], ["C", "2i", 0.211, 0.9356, 0.565], ["C", "2i", 0.2137, 0.8027, 0.4482], ["C", "2i", 0.2881, 0.2365, 0.643], ["C", "2i", 0.2904, 0.1095, 0.5366], ["O", "2i", 0.1212, 0.2325, 0.0223], ["O", "2i", 0.1494, 0.6342, 0.4865], ["O", "2i", 0.1981, 0.3906, 0.2762], ["O", "2i", 0.245, 0.7437, 0.0611], ["O", "2i", 0.2708, 0.8501, 0.3284], ["O", "2i", 0.4172, 0.2131, 0.1183], ["O", "2i", 0.5049, 0.6105, 0.7332]], "relaxed_in": "r²SCAN+rVV10", "starting_structure": "a measured one from the Crystallography Open Database"}, "values": {"filled_shells": {"N 2p": {"electrons_per_atom": 2.7, "centre_eV": -6.61, "lower_mark_eV": -10.0, "upper_mark_eV": -2.5}, "H 1s": {"electrons_per_atom": 0.5, "centre_eV": -6.77, "lower_mark_eV": -10.9, "upper_mark_eV": -3.4}, "Cu 3d": {"electrons_per_atom": 9.2, "centre_eV": -2.17, "lower_mark_eV": -4.6, "upper_mark_eV": -0.5}, "C 2p": {"electrons_per_atom": 2.6, "centre_eV": -5.75, "lower_mark_eV": -10.0, "upper_mark_eV": -1.9}, "O 2p": {"electrons_per_atom": 4.6, "centre_eV": -4.28, "lower_mark_eV": -8.9, "upper_mark_eV": -1.5}}, "shares_within_0.3_eV_of_the_valence_band_top_percent": {"Cu 3d": 63, "O 2p": 30, "N 2p": 2, "C 2p": 1, "H 1s": 1, "the rest": 4}, "shares_within_0.3_eV_of_the_conduction_band_bottom_percent": {"Cu 3d": 64, "N 2p": 12, "O 2p": 11, "C 2p": 3, "H 1s": 1, "the rest": 9}, "shares_of_the_highest_filled_state_percent": {"Cu 3d": 62, "O 2p": 31, "N 2p": 2, "C 2p": 1, "the rest": 4}, "shares_of_the_lowest_empty_state_percent": {"Cu 3d": 64, "N 2p": 12, "O 2p": 11, "C 2p": 3, "H 1s": 1, "the rest": 9}, "other_spins_edge_below_the_valence_band_top_eV": 0.48, "other_spins_edge_above_the_conduction_band_bottom_eV": 1.06, "top_and_bottom_have_opposite_spins": false}, "ground_state": {"method": "r²SCAN+rVV10", "program": "our DFT code", "energy_above_hull_meV_per_atom": 332, "magnetic_order": "ferromagnetic", "kind_of_order_is_decided_in_this_method": false}, "notes_on_the_results": {"notes": ["What a shell has below the lowest energy that is counted, as in the 2s bands of N, O and F, is left out, so its count can be short. That limit may run through a band here, so the marks and centres of N 2p, H 1s and C 2p may depend on it.", "The remaining notes are on the crystal's structure and ground state.", "The crystal's relaxation moved far from the starting structure.", "Its volume ends 10% smaller and its cell's b ends 10% shorter than in the measured structure from which it began. The calculation leaves out thermal and zero-point expansion.", "The magnetic order is undecided, since the lowest states are too close to rank with confidence."]}, "run_times": {"this_property": ["Our DFT code, r²SCAN+rVV10 single point with density of states (51 atoms, 48 k-points, 432-point k-mesh for the density of states, spin-polarised): 3.9 min on 16 vCPUs (AMD EPYC)."]}}